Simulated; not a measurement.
{"formula": "Tl3ErTm2Te6", "space_group": "C2/m", "property": "relaxed structure and formation energy", "method": {"name": "r²SCAN+rVV10", "program": "our DFT code"}, "notes": ["A learned potential took the relaxation's first steps, and DFT finished it. No distortion of lower symmetry was looked for, except any that an order of spins or orbitals brings, so the crystal may be unstable against one.", "The values with spin–orbit coupling rest on a further run, with no atom moved. All the others leave it out. In our tests on six compounds, our DFT code and VASP differed by 0.01 eV per atom on average in the coupling's effect on the formation energy.", "The hull is built from a list of measured and predicted phases of these elements, in the same method. Most of those were relaxed by a learned potential and then loosely by DFT, which in a few left the potential's cell as it was.", "A label such as Tl1 counts that element's sites, in the structure's order.", "Our list of phases has no other structure of this formula, so none was compared.", "Er and Tm are calculated as trivalent, with their 4f electrons held in the core, so those moments and levels are left out. Their PAW files are pslibrary's, regenerated with an added f projector that was set by agreement with VASP.", "Holding 4f in the core leaves false steps in formation energy from one lanthanide to the next. The energy above the hull mostly cancels these steps. A frozen 4f shell overstates the lanthanides' contraction. In our r²SCAN tests against measured cells, insulators' volumes were typically 2% too large with Pr or Nd and 1 to 2% too small with Dy to Tm, against 0.5% too large with Y, La or Lu. Tm's empty 4f level may really lie below the conduction band, and narrow the gap.", "Without spin–orbit coupling, a narrow gap in r²SCAN+rVV10 of a compound of Sb, Te, Hg or Tl can be too wide as well as too narrow.", "With spin–orbit coupling a gap in r²SCAN+rVV10 is usually too narrow, so it needn't be nearer the real one than the gap without.", "Its values with spin–orbit coupling are our DFT code's without it, plus the changes that VASP finds in r²SCAN, since our DFT code can't add it with our PAW files that hold 4f electrons in the core."], "structure": {"cell": {"a": 7.552, "b": 13.079, "c": 8.475, "beta": 107.28}, "sites": [["Tl", "2a", 0, 0, 0], ["Tl", "4g", 0, 0.3337, 0], ["Er", "2d", 0, 0.5, 0.5], ["Tm", "4h", 0, 0.1667, 0.5], ["Te", "4i", 0.2364, 0, 0.7121], ["Te", "8j", 0.238, 0.3328, 0.7125]], "relaxed_in": "r²SCAN+rVV10", "before_relaxation": {"source": "a calculated one from the Alexandria database", "space_group": "C2/m", "cell": {"a": 7.646, "b": 13.242, "c": 8.578, "beta": 107.29}, "sites": [["Tl", "2a", 0, 0, 0], ["Tl", "4g", 0, 0.3335, 0], ["Er", "2d", 0, 0.5, 0.5], ["Tm", "4h", 0, 0.1667, 0.5], ["Te", "4i", 0.2358, 0, 0.7104], ["Te", "8j", 0.2374, 0.3328, 0.7106]]}}, "values": {"formation_energy_eV_per_atom": -1.212, "energy_above_hull_meV_per_atom": 0, "band_gap_eV": 0.76, "gap_is_direct": false, "least_direct_gap_eV": 1.28, "density_g_per_cm3": 7.83, "volume_Å3_per_atom": 33.31, "magnetic_order_without_4f_moments": "none", "formation_energy_with_spin_orbit_eV_per_atom": -1.173, "band_gap_with_spin_orbit_eV": 0.62, "least_direct_gap_with_spin_orbit_eV": 1.03, "dimensions_of_bonding": 3, "is_polar": false, "nearest_neighbours_Å": {"Tm–Te": 3.04, "Er–Te": 3.05, "Tl–Te": 3.42}, "neighbours": {"Tl1": "6 Te (2 at 3.42 and 4 at 3.43 Å) [TlTe₆ octahedron, angles 79 to 101°]", "Tl2": "6 Te at 3.43 Å [TlTe₆ octahedron, angles 79 to 101°]", "Er": "6 Te at 3.05 Å [ErTe₆ octahedron]", "Tm": "6 Te (4 at 3.04 and 2 at 3.05 Å) [TmTe₆ octahedron]", "Te1": "2 Tm at 3.04 Å, 1 Er at 3.05 Å and 3 Tl (1 at 3.42 and 2 at 3.43 Å)", "Te2": "2 Tm at 3.04 and 3.05 Å, 1 Er at 3.05 Å and 3 Tl at 3.43 Å"}, "lowest_mixture_of_other_formulas": [{"formula": "TlTmTe2", "space_group": "R-3m", "share_of_atoms": 0.667, "formation_energy_eV_per_atom": -1.208, "structure_is_from": "the Materials Project"}, {"formula": "TlErTe2", "space_group": "R-3m", "share_of_atoms": 0.333, "formation_energy_eV_per_atom": -1.218, "structure_is_from": "the Materials Project"}], "energy_above_that_mixture_meV_per_atom": -1}, "notes_on_the_results": {"notes": ["Through its 6 Te, each Tl shares edges with 6 Tl, 2 Er and 4 Tm, and corners with 2 Er and 4 Tm. Through its 6 Te, Er shares edges with 6 Tl and 6 Tm, and corners with 6 Tl. Through its 6 Te, Tm shares edges with 6 Tl, 3 Er and 3 Tm, and corners with 6 Tl.", "The formation energy is relative to hcp Tl, hcp Er (taken without spin, though weak 5d moments would lower that metal by about 20 meV per atom in r²SCAN with 4f frozen), hcp Tm (taken without spin, though weak 5d moments would lower that metal by about 25 meV per atom in r²SCAN with 4f frozen) and trigonal Te.", "No moments survive from a start with parallel spins.", "The band gap is indirect, from the zone-boundary point k = (0, 0, 0.5) to a point near k = (0.08, 1, −0.16). The least direct gap lies at a point near k = (0, 0.1, 0.5). Here k is in the reciprocal axes of the conventional cell.", "In VASP's r²SCAN, the gap with spin–orbit coupling is 0.66 eV, against 0.79 eV without it. Its band edges weren't searched for again with spin–orbit coupling, so its gap with that may be too wide."], "on_the_method": {"known_error": "On compounds with a large volume per atom in our tests, it missed measured formation enthalpies by 0.06 eV per atom and volumes by 1.7% on average. Its competing phases and elements may have used any of our builds. Put on one zero, their energies agreed within 0.13 meV per atom in nine of ten, but about one magnetic run in fifty ended in another state."}}, "run_times": {"relaxation_and_ground_state": ["The learned potential PET-OMat, first guess at the structure, which DFT may not use (12 atoms): 7 s on 4 vCPUs (AMD EPYC).", "Our DFT code, r²SCAN+rVV10 single point (12 atoms, 3×3×3 k-mesh, spin-polarised): 31 s on 4 vCPUs (Intel Xeon).", "Our DFT code, r²SCAN+rVV10 relaxation, 2 runs (12 atoms): 10 s (3×3×3 k-mesh, 5 steps) and 19 s (100 k-points, 2 steps) on 16 vCPUs (Intel Xeon).", "Our DFT code, r²SCAN+rVV10 single point with band energies, 3 runs (12 atoms, 63 k-points): from 13 s (bands at 32 k-points) to 29 s (bands at 119 k-points) on 16 vCPUs (Intel Xeon), summing to 61 s."]}}